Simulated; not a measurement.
{"formula": "BaNiScSe3", "space_group": "P-1", "property": "refractive index and optical absorption", "method": {"name": "r²SCAN+rVV10 by independent particles, moved to HSE06's gap, without excitons, local fields, phonons or spin–orbit coupling", "program": "dft", "known_error": "We have no test on magnets, and in our tests on 54 other crystals with direct gaps over 1.2 eV, it missed the refractive index measured below the gap by 3% on average."}, "notes": ["HSE06 can open a false gap in a magnetic chalcogenide, pnictide or intermetallic compound of V, Cr, Fe, Co or Ni that is really a metal, or make a real gap far too wide: in one of our tests three times the measured one.", "The onsets share the error of HSE06's gap. In our tests on 44 magnetic insulators of 3d metals, HSE06 missed the measured gap, mostly an edge of absorption, by 0.7 eV on average, and was usually too wide.", "The remaining notes are on the crystal's structure and ground state.", "r²SCAN's large moments can open a gap in a chalcogenide or pnictide of Fe, Co or Ni that is really a metal, as FeSe is, though a real gap may also be over twice as wide.", "r²SCAN+rVV10 can choose the wrong magnetic order, or give one to a crystal that really has none."], "caution": "Some of these results are doubtful; see the notes after them.", "structure": {"cell": {"a": 3.994, "b": 8.522, "c": 9.06, "alpha": 72.55, "beta": 89.6, "gamma": 89.71}, "sites": [["Ba", "2i", 0.2423, 0.2956, 0.2477], ["Ni", "2i", 0.2128, 0.4258, 0.5802], ["Sc", "2i", 0.2446, 0.8224, 0.1549], ["Se", "2i", 0.2533, 0.9594, 0.8413], ["Se", "2i", 0.2548, 0.3873, 0.8617], ["Se", "2i", 0.2689, 0.7233, 0.4626]], "relaxed_in": "r²SCAN+rVV10", "starting_structure": "a calculated one from the Alexandria database"}, "values": {"refractive_index_at_long_wavelengths": 2.85, "electronic_permittivity": 8.1, "refractive_index_at_589_nm": 2.86, "refractive_index_at_589_nm_by_polarisation": {"at 28° from a": 2.52, "at 36° from b": 2.81, "at 58° from b": 3.22}, "birefringence_at_long_wavelengths": 0.459, "birefringence_at_589_nm": 0.7, "abbe_number": null, "onset_of_direct_absorption_at_1_per_μm_eV": 1.31, "onset_above_band_gap_eV": 0.1, "onset_of_direct_absorption_at_10_per_μm_eV": 1.54, "direct_absorption_at_589_nm_per_μm": 5.4, "efficiency_of_an_ideal_solar_cell_0.5_μm_thick_by_direct_absorption_percent": 29.9}, "ground_state": {"method": "r²SCAN+rVV10", "program": "dft", "energy_above_hull_meV_per_atom": 37, "magnetic_order": "antiferromagnetic"}, "notes_on_the_results": {"notes": ["Every transition is moved up by 0.63 eV, which makes the least direct gap 1.21 eV, as in HSE06. That is also its band gap.", "The transition across r²SCAN+rVV10's least direct gap is forbidden or nearly so: its Kane energy 2|p|²/m is under 0.01 eV. The first transition at that point whose mean Kane energy is 1 eV or more lies 1.66 eV higher.", "Some polarisation reaches 1 per μm at 1.27 eV, and at 1.55 eV all of them do, a spread of 0.28 eV. The first polarisation lies at 43° from c and the last at 36° from c, 80° apart.", "Up to 8 eV, the mean ε₂, smoothed by 0.1 eV, has peaks of 4.2 at 1.6 eV, 5.6 at 2.9 eV and 7.7 at 6.1 eV.", "Light of 589 nm lies above the direct gap, so the index there is the real part of a complex one, which we haven't tested and which can change fast with the wavelength. The mean index rises by 0.6318 from 656 to 486 nm, for an Abbe number of 3.0, which doesn't count, since the crystal absorbs at or near those wavelengths.", "Sunlight (AM1.5G) offers 39.7 mA/cm² above the band gap of 1.21 eV, of which a film 500 nm thick on a mirror, with no reflection at its front, absorbs 35.7. With only the radiative loss of a perfect absorber with that gap, a film's efficiency would be 29.9%. That is as uncertain as the absorption near the edge.", "The shift exceeds the gap that it corrects, so the strength of the absorption near the edge is uncertain. Where that absorption is strong, the index is uncertain too, even at long wavelengths. In a magnet one shift for all transitions is crude, and those within an ion's own shell, which colour many such crystals, are missing.", "The remaining notes are on the crystal's structure and ground state.", "The crystal's relaxation began in space group P2_1/m with 12 atoms in the primitive cell, and didn't keep that symmetry."]}, "run_times": {"this_property": ["HSE06 single point with band energies (24 atoms, 18 k-points, bands at 6 k-points, spin-polarised): 75 s on 32 vCPUs (AMD EPYC).", "r²SCAN+rVV10 single point with independent-particle optics (24 atoms, 72 k-points, 36-point k-mesh for the optics, 342 bands, k·p interpolation between the k-points, spin-polarised): 3.6 min on 16 vCPUs (AMD EPYC).", "r²SCAN+rVV10 single point with independent-particle optics (24 atoms, 72 k-points, 1 k-point for the optics, 96 empty bands, spin-polarised): 2.0 min on 16 vCPUs (AMD EPYC).", "Together these used 2.2 vCPU-hours."]}}